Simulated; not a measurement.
{"film": "amorphous In–Ga–Zn oxide (In:Ga:Zn = 3:1:1)", "defect": "one added H", "method": "Plane-wave PAW DFT in VASP 6.6.1, with the potentials In_d, Ga_d_GW, Zn, O and H, at 450 eV, in a periodic amorphous cell of about 72 metal atoms, made self-consistent at the one k-point (¼, ¼, ¼). Each run begins with a rough one in PBEsol, which in a charged cell gives a BRMIX warning, as it starts from neutral atoms. Every run is a single point at a structure that r²SCAN relaxed in our DFT code, in a cell that a learned potential had quenched. A defect's structure is a minimum from a search about one site. It needn't be the lowest there, nor its charge the stable one. The cell has one defect for about 100 O, and a uniform background cancels any charge. Its O are matched to the perfect film's by the least movement, which also names any vacant site, and a distance from the defect is from the nearest of that site and its H. r²SCAN and LAK are meta-GGAs, and HSE06 is a screened hybrid. A shift is a core electron's binding energy, as XPS sees it, less its element's mean in the perfect cell. An initial-state shift has no hole, and is that of the depth of r²SCAN's 1s level, for the metals too. A shift with the hole comes from the cost in total energy of taking an electron from one atom's O 1s, In 3d, Ga 2p or Zn 2p shell and out of the cell, while the valence electrons relax, without spin, and the atoms and the other core electrons are held. That cost less the 1s level's depth is set against its mean over eight O, or two atoms of that metal, drawn at random from the perfect cell, and the difference is added to the initial-state shift. A defect's cell is aligned with the perfect one on the levels of the half of the atoms that lie furthest from the defect. The atoms described are any hydroxyl's O, the nearest metal to any H on metal and, where electrons are trapped, the nearby metal or pair of metals whose spheres gain most s electrons in r²SCAN. Beside an H, those must also match the metals that hold the electrons in our DFT code. If that leaves no O or no metal, the most changed one is added, which is that within 4 Å whose 1s level the defect moves most, up or down. In, Ga and Zn count as bonded to O within 2.65, 2.35 and 2.5 Å, and to H within 2.45, 2.2 and 2.25, and H to O within 1.3.", "film's_making": "The film is modelled by 8 cubic, periodic and stoichiometric cells of 168 atoms, with no surface and no hydrogen of their own. A learned potential cooled each from a melt, at 10 K/ps from 1,900 to 700 K, at no pressure. r²SCAN relaxed the cells to zero pressure, though a cube keeps a shear stress of about 1 GPa, and aged them: it put a vacancy (neutral, and +2) or a proton at each O, or a hydride beside each metal atom, relaxed, undid that and relaxed again, and kept any form that was over 0.04 eV lower with no O–O or metal–metal bond. A wider search can still find lower ones. A sputtered or ALD film isn't made so, and its structure may differ.", "known_errors": "An initial-state shift can have the wrong sign beside a defect: in our first 450 or so defects, r²SCAN's hole added 0.4 to 1.0 eV at a hydroxyl, and took 0.3 to 1.0 eV from a metal with trapped electrons, 0.2 ± 0.1 from a hydride's metal and 0.1 ± 0.2 from an O beside a vacancy. Beside a charged defect that was alone, with no free carriers, the shifts would be roughly 0.2 eV higher for each positive charge and lower for each negative one, which can be 100% of them, and that isn't added. The few drawn atoms leave the zero of the shifts with a hole unsure by about 0.04 eV, or 8% of a shift of 0.5 eV. In five defects' cells, a cutoff of 600 eV or four k-points moved r²SCAN's shifts by at most 0.01 eV, or 2% of their mean size. Between gases, such shifts were within about 5% of those of PySCF with all electrons, though each metal had only two or three gases. No larger cell was tried, and no second code has repeated a film.", "lab_check": "Against hydroxyls' measured O 1s shifts in eight crystalline hydroxides and oxyhydroxides, r²SCAN's were 14% (0.16 eV) off on average, mostly too small, which passes our bar of 25%. LAK's and HSE06's were 12% off. In amorphous InGaZnO₄, ZnGa₂O₄ and ZnAl₂O₄, seven separations of O 1s from a metal's line, less the same in that metal's own oxide, were 92% (0.23 eV) off in r²SCAN, which misses that bar, though the sources themselves scatter by 0.1 to 0.3 eV. The shifts of metal–metal bonds in GaSe and InSe had the right sign and were 33% too small, but are too few for a test. No shift at a vacancy or a hydride was checked.", "series": "XPS shifts: added H atoms in amorphous In–Ga–Zn oxide (In:Ga:Zn = 3:1:1)", "cell": {"name": "cell 2, site 106", "atoms_with_no_defect": "In42 Ga14 Zn14 O98", "side_Å": 12.91, "film's_density_g/cm³": 6.27}, "charge": "−1", "hydrogen_is": "a hydroxyl", "atoms_within_4_Å_of_the_defect_or_described_below,_by_their_numbers_in_this_cell,_xyz_in_Å": "H 168: 0.00 0.00 0.00; O 164: 0.58 0.69 -0.40; O 148: -1.11 -0.75 1.10; In 5: 0.86 -1.97 1.37; In 29: 0.25 2.41 0.98; In 19: -2.09 -1.64 -0.67; O 144: -0.60 -1.48 -2.25; In 35: 0.60 0.38 -2.69; Zn 63: -2.42 0.77 1.12; O 120: -2.70 0.52 -0.78; In 8: 2.87 0.57 -0.11; O 125: 2.37 -0.49 1.75; O 81: 2.26 -0.77 -2.00; In 21: 1.39 -2.65 -1.55; O 106: -0.69 3.31 -0.58; O 99: 2.19 2.65 0.09; O 71: -1.58 2.20 2.14; O 136: 0.88 1.68 2.98; O 127: 0.30 -1.26 3.32; In 13: -2.25 2.42 -1.62; O 165: -0.85 1.78 -3.10; Ga 46: 1.77 0.13 3.44; In 7: -2.01 -1.58 2.96", "about_this_form": ["Its H is bonded as at charge +1, and metals nearby trap the two further electrons. Except in Ga-rich films with no In, such forms nearly always lie over their site's form at +1 in HSE06, even with the Fermi level at the conduction edge.", "The film doesn't go back once this defect is undone, so its changes include a lasting rearrangement."], "atoms": [{"line": "O 1s of atom 164", "is": "a hydroxyl's O", "neighbours_(and_how_many_O_each_metal_has)": "In at 2.23 Å (6 O), In at 2.31 Å (6 O), In at 2.32 Å (7 O); H at 0.981 Å", "from_the_defect_Å": 0.98, "in_the_perfect_film": "In at 2.20 Å (7 O), In at 2.21 Å (6 O), In at 2.22 Å (5 O), In at 2.51 Å (6 O)", "moved_from_there_Å": 0.42, "initial-state_shift_in_r²SCAN_eV": 0.64, "of_which_the_change_from_the_perfect_film_eV": 0.73, "shift_with_the_hole_eV": {"r²SCAN": 1.17, "LAK": 1.31, "HSE06": 1.16}}, {"line": "In 3d of atom 5", "is": "a metal with a share of the trapped electrons", "neighbours": "O at 2.14, 2.15, 2.31 and 2.33 Å; nearest metal In at 3.04 Å", "from_the_defect_Å": 2.55, "in_the_perfect_film": "O at 2.07, 2.10, 2.11, 2.11 and 2.22 Å; nearest metal Ga at 3.18 Å", "moved_from_there_Å": 0.78, "s_electrons_gained_in_r²SCAN": 0.18, "initial-state_shift_in_r²SCAN_eV": 0.25, "of_which_the_change_from_the_perfect_film_eV": 0.28, "shift_with_the_hole_eV": {"r²SCAN": -0.42, "LAK": -0.4, "HSE06": -0.47}}, {"line": "In 3d of atom 21", "is": "a metal with a share of the trapped electrons", "neighbours": "O at 2.12, 2.17, 2.19, 2.36 and 2.41 Å; nearest metal In at 3.04 Å", "from_the_defect_Å": 3.37, "in_the_perfect_film": "O at 2.12, 2.15, 2.20, 2.21, 2.24 and 2.32 Å; nearest metal Ga at 3.06 Å", "moved_from_there_Å": 0.25, "s_electrons_gained_in_r²SCAN": 0.05, "initial-state_shift_in_r²SCAN_eV": 0.46, "of_which_the_change_from_the_perfect_film_eV": 0.47, "shift_with_the_hole_eV": {"r²SCAN": -0.01, "LAK": -0.03, "HSE06": -0.05}}], "other_atoms_within_4_Å": {"columns": "the atom (and its neighbours), its distance from the defect in Å, its initial-state shift in r²SCAN, and the change in that from the perfect film, in eV", "rows": ["O 148 (In3Zn) 1.73 0.11 -0.01", "In 29 (6 O) 2.61 -0.20 0.22", "In 19 (6 O) 2.74 0.17 -0.08", "O 144 (In4) 2.76 0.08 0.13", "In 35 (6 O) 2.78 -0.12 -0.07", "Zn 63 (4 O) 2.78 0.39 0.12", "O 120 (In3Zn) 2.85 0.11 -0.36", "In 8 (7 O) 2.93 0.35 0.11", "O 125 (In3Ga) 2.99 0.01 -0.27", "O 81 (In3Ga) 3.12 -0.02 0.12", "O 106 (In3) 3.43 -0.87 -0.05", "O 99 (In4) 3.44 -0.04 0.17", "O 71 (In2Zn2) 3.45 0.16 0.41", "O 136 (In2GaZn) 3.53 0.38 -0.09", "O 127 (In3Ga, was In2Zn2) 3.56 -0.47 -0.93", "In 13 (6 O) 3.68 -0.60 -0.20", "O 165 (In2Ga) 3.68 -0.03 -0.08", "Ga 46 (5 O, was 4 O) 3.87 -0.09 -0.21", "In 7 (6 O, was 4 O) 3.91 0.76 0.32"]}, "initial-state_shifts_in_r²SCAN_of_the_cell's_97_O_other_than_a_hydroxyl's": {"mean_change_from_the_perfect_film_of_the_11_within_4_Å_eV": -0.09, "greatest_eV": {"here": 0.84, "at_the_same_sites_in_the_perfect_film": 0.88}, "number_over_+0.8_eV": {"here": 1, "at_the_same_sites_in_the_perfect_film": 1}}, "rough_addition_to_the_shifts_beside_the_defect_if_it_were_alone,_with_no_background_or_free_carriers,_as_a_point_charge_in_the_film's_calculated_static_permittivity_eV": -0.19, "mean_seconds_for_one_hole_on_16_vCPUs,_with_the_last_two_starting_from_r²SCAN's_orbitals": {"the start in PBEsol": 241, "r²SCAN": 426, "LAK": 503, "HSE06": 2823}, "run_times": ["r²SCAN ground state, with core levels and field gradients, in VASP, 2 runs (168 to 169 atoms): 664 to 700 s each on 16 vCPUs (AMD EPYC).", "single points with a core hole in r²SCAN, then LAK, then HSE06, in VASP, 3 runs (169 atoms): 3,567 to 4,607 s each on 16 vCPUs (AMD EPYC).", "LAK ground state, with core levels and field gradients, in VASP (169 atoms): 987 s on 16 vCPUs (AMD EPYC).", "HSE06 ground state, with core levels and field gradients, in VASP (169 atoms): 3,449 s on 16 vCPUs (AMD EPYC)."]}